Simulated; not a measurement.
{"formula": "Ga7BN8", "space_group": "Cm", "property": "point defect", "of": {"defect": "N on B's site"}, "method": {"name": "HSE06 supercell at one k-point, with the atoms relaxed from where r²SCAN left them after a search in PBEsol, and corrected for its size, with r²SCAN's changes of energy in a larger supercell of 128 atoms", "program": "VASP 6.6.1, with our DFT code for the band gap and the permittivities, and pydefect 0.10.1 for the correction", "known_error": "This sort of defect wasn't checked systematically, but donors' levels deeper than 0.1 eV were 0.3 eV from measured ones on average, and anion vacancies' 0.5 eV; those tests had no larger supercell and no relaxation in the hybrid."}, "notes": ["Charges from +2 to −2 were calculated, in a supercell of 64 atoms whose images lie 9.6 Å apart. There, at one mean-value k-point, away from Γ, VASP relaxed 22 defect structures with PBEsol, and then, with r²SCAN, the best at each charge that the defect held. A relaxation stops, often at its first step in the second functional, once it is predicted to gain under 4 meV more in the first or 8 meV in the second, and that gain is counted. One that runs out of steps may have up to 50 meV left. The size correction (after Kumagai and Oba) uses a static permittivity of 10.2 to 10.7 by axis.", "Only the nearest neighbours are listed, so longer bonds may be left out.", "The remaining notes are on the crystal's structure and ground state.", "The gap in r²SCAN is typically 20 to 30% too narrow, by our tests."], "caution": "Some of these results are doubtful; see the notes after them.", "values": {"host_band_gap_eV": 3.43, "stable_charges": [2, 1, 0, -1, -2], "transition_levels": [{"charges": "+2/+1", "above_valence_band_eV": 0.84, "below_conduction_band_eV": 2.59}, {"charges": "+1/0", "above_valence_band_eV": 1.19, "below_conduction_band_eV": 2.23}, {"charges": "0/-1", "above_valence_band_eV": 2.07, "below_conduction_band_eV": 1.35}, {"charges": "-1/-2", "above_valence_band_eV": 3.11, "below_conduction_band_eV": 0.31}], "capture_of_a_carrier": {"charge_before": -1, "captures": "hole", "zero_phonon_line_eV": 2.07, "relaxation_energy_eV": 1.13, "mean_phonon_energy_meV": 67, "huang_rhys_factor": null, "classical_barrier_to_nonradiative_capture_eV": 0.2, "emission_peak_if_radiative_eV": 0.95, "emission_width_at_300_K_eV": 0.7}}, "structure": {"cell": {"a": 10.127, "b": 6.215, "c": 7.377, "beta": 133.1}, "sites": [["Ga", "2a", 0, 0, 0], ["Ga", "2a", 0.0972, 0, 0.6761], ["Ga", "2a", 0.5184, 0, 0.0025], ["Ga", "4b", 0.2661, 0.2506, 0.5136], ["Ga", "4b", 0.3446, 0.2446, 0.1737], ["B", "2a", 0.5934, 0, 0.6744], ["N", "2a", 0.3287, 0, 0.0038], ["N", "2a", 0.4301, 0, 0.6711], ["N", "2a", 0.792, 0, 0.9683], ["N", "2a", 0.9101, 0, 0.6752], ["N", "4b", 0.0777, 0.2775, 0.5267], ["N", "4b", 0.1548, 0.2452, 0.1754]], "relaxed_in": "r²SCAN", "starting_structure": "an ordered model of a disordered alloy, made by putting other elements into a structure from the Materials Project or the Crystallography Open Database and relaxing it with the learned potential PET-OMat"}, "ground_state": {"method": "r²SCAN", "program": "our DFT code", "energy_above_hull_meV_per_atom": 136, "magnetic_order": "none"}, "notes_on_the_results": {"notes": ["VASP then relaxed the perfect cell and five of the defect's structures in HSE06, on the same lattice. The perfect cell's atoms moved by up to 0.01 Å, which gained 0.00 eV, and the defect's structures were given the same moves beforehand. The valence-band top is the perfect cell's highest level, moved by r²SCAN's step from its k-point to the true top. The gap of 3.43 eV is HSE06's by our DFT code on r²SCAN's structure, plus the 0.03 eV by which relaxing widened it at the cell's k-point.", "With r²SCAN, VASP also relaxed the states that are stable or nearly so in a larger supercell, of 128 atoms whose images lie 11.9 Å apart, and corrected them likewise. That changed their energies by +0.25 eV at +2, +0.12 eV at +1, +0.12 eV at 0, +0.29 eV at −1 and +0.37 eV at −2. HSE06 wasn't run in that cell, and its energies at those charges are given the same changes. A still larger cell might move a level by up to as much again, either way.", "As the Fermi level rises through the gap, the defect's charge goes from +2 to +1, then 0, then −1, then −2. (+2/+1) lies 0.84 eV above the valence-band top and 2.59 eV below the conduction-band bottom. (+1/0) lies 1.19 eV above the valence-band top and 2.23 eV below the conduction-band bottom. (0/−1) lies 2.07 eV above the valence-band top and 1.35 eV below the conduction-band bottom. (−1/−2) lies 3.11 eV above the valence-band top and 0.31 eV below the conduction-band bottom.", "Counting from the valence-band top, the study from r²SCAN's energies, in HSE06's gap of 3.40 eV on r²SCAN's structure, has (+2/+1) at 0.82 eV; (+1/0) at 1.05 eV; (0/−1) at 2.09 eV; (−1/−2) at 3.06 eV.", "At a charge of +2, it has 3 N at 1.32 to 1.37 Å, where B had 4 N at 1.64 to 1.70 Å (of which 1 N is now 2.98 Å away), and lies 0.6 Å off the site. At a charge of +1, with one unpaired electron and 52% of the atoms' spin on one N, it has 3 N at 1.43 to 1.45 Å, where B had 4 N at 1.64 to 1.70 Å (of which 1 N is now 2.85 Å away), and lies 0.5 Å off the site. At a charge of 0, it has 2 N at 1.31 to 1.36 Å, where B had 4 N at 1.64 to 1.70 Å (of which 2 N are now 2.72 to 2.79 Å away), and lies 0.5 Å off the site, and 2 N atoms have moved 0.7 to 0.8 Å away from the defect's site. At a charge of −1, with one unpaired electron and 69% of the atoms' spin on one N, it has 2 N at 1.46 Å, where B had 4 N at 1.64 to 1.70 Å (of which 2 N are now 2.81 to 2.91 Å away), and lies 0.6 Å off the site, and one N atom has moved 1.1 Å away from the defect's site. At a charge of −2, it has 2 N at 1.52 to 1.57 Å, where B had 4 N at 1.64 to 1.70 Å (of which 2 N are now 2.85 to 3.07 Å away), and lies 0.7 Å off the site, and one N atom has moved 1.2 Å away from the defect's site.", "The defect's own relaxation in HSE06 gained 0.11 eV at +2, 0.04 eV at +1, 0.12 eV at 0, 0.03 eV at −1 and 0.02 eV at −2.", "At a charge of −1 the defect can capture a hole from the valence-band top, which frees 2.07 eV. The atoms then move, by 7.0 amu^½ Å in mass-weighted distance, and give 1.13 eV to phonons, so the emission peaks at 0.95 eV. Of that relaxation, 0.18 eV is the correction for the cell's size, mostly for the ions' polarisation beyond it. The motion and its forces are only those within the cell. By the forces that set off that motion, the phonons' mean energy is 67 meV, and so the Huang–Rhys factor is 17. That makes the band 0.65 eV wide at half its height in the cold, and 0.70 eV at 300 K. The two states' parabolas cross 0.20 eV up, which is the classical barrier to capture without light. Any error in HSE06's gap passes into these energies. Stiff modes rule the phonons' mean energy, and far softer ones the atoms' motion, so that Huang–Rhys factor can't be trusted. In our one test, HSE06 put the emission of C in GaN 0.6 eV too low.", "HSE06 often makes so wide a gap too narrow, by a few tenths of an eV or, in the widest, by over 2 eV, so levels may lie further from one edge or both than is given, and one just inside the true gap may be missed."]}, "run_times": {"this_property": ["Our DFT code, r²SCAN single point (16 atoms, 63 k-points): 9 s on 4 vCPUs (AMD EPYC 9R45).", "Our DFT code, HSE06 single point with band energies (16 atoms, 63 k-points, bands at 2 k-points): 90 s on 16 vCPUs (AMD EPYC).", "Our DFT code, r²SCAN single point with band energies (16 atoms, 108 k-points, bands at 4 k-points): 35 s on 4 vCPUs (Intel Xeon).", "Our DFT code, r²SCAN DFPT Γ-point phonons, permittivity and Born charges with their ground state (16 atoms, 100 k-points, further k-points of its own for the field's response): 64 s on 16 vCPUs (AMD EPYC).", "pydefect, finite-size charge corrections, 28 runs: 2 to 3 s each on 4 vCPUs, summing to 63 s.", "Its runs, timed or not, include those on the perfect crystal, and the semilocal search for the defect's structures."]}}